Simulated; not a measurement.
{"formula": "UCoGa", "space_group": "P-62m", "property": "surface energy and work function", "of": {"face": "(1 1 -2 1)", "terminations": ["CoGa, with U at 0.41 Å beneath it as cut", "2 Co, with 2 U at 0.19 Å beneath it as cut"]}, "method": {"name": "r²SCAN on a slab", "program": "dft", "known_error": "In our r²SCAN tests on four faces of Fe and Ni, work functions were 0.25 to 1.0 eV too low, and Fe's mean surface energy matched measurement; other magnets' are untested."}, "notes": ["The slab was started in the crystal's magnetic order, and no other was tried at the face.", "Its f electrons can settle in other orbitals than the crystal's, which isn't checked directly. In our tests that moved a metal's surface energy by about 0.1 J/m², and made an oxide's far too high.", "The surface stress is rough: in our test on one face of a metal, it went from 0.8 to 1.9 N/m with the mesh and the thickness.", "The moments are sizes, for each element's outermost atoms, however deep those lie. Each is within a sphere whose radius is about 0.4 of its atom's shortest bond, so a change in that bond at the face changes the value by that alone.", "The cut breaks 15.2 U–Ga (2.98 to 3.15 Å), 11.9 U–Co (2.79 to 2.83 Å), 8.5 Co–Ga (2.51 to 2.60 Å), 6.8 U–U (3.42 Å) and 3.4 Ga–Ga (2.70 Å) bonds per nm², for the two new faces together.", "The slab's two sides differ, so its energy and stress are their means, and any pair of numbers is in the order of the terminations.", "The slab is bare and stoichiometric. A learned potential (PET-OMat) chose its cut and starting positions, from which r²SCAN relaxed it, with its middle held. A reconstruction may have been missed, and no other thickness was tried.", "The values leave out spin–orbit coupling.", "The remaining notes are on the crystal's structure and ground state.", "A partly filled 5f shell has several states in r²SCAN, and a calculation can end in one that is up to 0.1 eV per atom above the lowest, with another gap and another ranking of the magnetic orders. In our tests, r²SCAN's volumes for metals with moments on uranium ran from 4% too small to 7% too large.", "DFT can miss strong correlation in the 5f bands of uranium, so the real states at the Fermi level may be quite different.", "r²SCAN can give a metal moments that are too large, or that the real one lacks, and can choose the wrong order."], "caution": "Some of these results are doubtful; see the notes after them.", "values": {"mean_surface_energy_J_per_m2": 1.5, "work_function_eV": [3.77, 3.17], "mean_tensile_surface_stress_averaged_over_directions_N_per_m": 1.3, "outer_atoms_move_out_from_slab_middle_A": [{"Ga": 0.01, "Co": -0.27}, {"Co": -0.46}], "moment_within_spheres_of_topmost_atoms_μB": [{"Co": 0.89, "U": 2.3}, {"Co": 0.61, "U": 2.26}], "their_moment_within_spheres_in_the_crystal_μB": [{"Co": 0.65, "U": 1.81}, {"Co": 0.75, "U": 1.81}]}, "structure": {"cell": {"a": 6.631, "c": 3.931}, "sites": [["U", "3f", 0.4272, 0, 0], ["Co", "1a", 0, 0, 0], ["Co", "2d", "1/3", "2/3", 0.5], ["Ga", "3g", 0.7652, 0, 0.5]], "relaxed_in": "r²SCAN", "starting_structure": "a calculated one from the Materials Project", "slab": {"atoms": 45, "thickness_A": 12.7, "surface_cell": {"a": 7.71, "b": 7.71, "gamma": 96.3}}}, "ground_state": {"method": "r²SCAN", "program": "dft", "energy_above_hull_meV_per_atom": 0, "magnetic_order": "ferrimagnetic"}, "notes_on_the_results": {"notes": ["Those differ slightly, which adds to the error of any difference between the runs, and can by itself fail a check.", "The remaining notes are on the crystal's structure and ground state.", "The ground state's moments on uranium are the spins alone, without the orbital moments that spin–orbit coupling brings. The real moments on uranium, and their order, may be quite different, and in many such metals they vanish."]}, "run_times": {"this_property": ["The learned potential PET-OMat, first guess at the structure, which DFT may not use (9 atoms): 10 s on 4 vCPUs (AMD EPYC).", "The learned potential PET-OMat, screening and relaxations of candidate slabs, 3 runs (at most 96 atoms): from 35 s (1 face) to 3.0 min (11 faces) on 16 vCPUs, summing to 4.5 min.", "r²SCAN relaxation in a fixed cell (45 atoms, 25 k-points, spin-polarised, cell with vacuum, 6 steps): 2.5 min on one H100 GPU.", "r²SCAN single point (45 atoms, 64 k-points, spin-polarised, cell with vacuum): 2.4 min on one H100 GPU.", "r²SCAN single point, 2 runs (9 atoms, spin-polarised): 5.3 min (1,512 k-points) and 9.4 min (1,664 k-points) on 16 vCPUs.", "r²SCAN relaxation in a fixed cell, 2 runs (spin-polarised, cell with vacuum): 2.9 min (18 atoms, 60 k-points, 5 steps) and 9.1 min (36 atoms, 30 k-points, 7 steps) on 16 vCPUs (Intel Xeon).", "r²SCAN relaxation in a fixed cell (27 atoms, 36 k-points, spin-polarised, cell with vacuum, 5 steps): 2.7 min on 4 vCPUs (Intel Xeon 6975P-C).", "r²SCAN single point, 5 runs (spin-polarised): from 51 s (9 atoms, 1,377 k-points) to 6.9 min (36 atoms, 70 k-points, cell with vacuum) on 16 vCPUs (Intel Xeon), summing to 19 min.", "Together these used 14 vCPU-hours and 5.0 min of an H100.", "These runs were for 4 cuts of its faces together."]}}